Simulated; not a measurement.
{"material": "amorphous SiO₂/largely crystalline HfO₂ with an oxide layer of 75% Cs and 25% Mg", "family": "dipole layers between amorphous silica and largely crystalline hafnia", "design": {"dopant": "Cs", "codopant": "Mg", "share": 25}, "added_cations_1e14_per_cm2": {"Cs": 5.44, "Mg": 1.81}, "method": "Learned potentials made this structure. NEP89 quenched the two films, and PET-MAD relaxed them, and then, with every mass set to 25 u, melted the middle of the stack at 5000 K, held it at 3200 K for 4.5 ps, cooled it to 1400 K in 9 ps and then to 100 K, and relaxed it. r²SCAN at 500 eV (PAW, Γ point, dipole correction) then relaxed it for up to 12 steps, towards 0.12 eV/Å. Atoms tagged 0 stayed where the potentials put them, and those tagged 2 moved as one body. The undoped stacks' and crystalline oxides' values were calculated beforehand in the DFT code, with the same PAW files. A threshold shift is the vacuum step of a blank, which is the same stack with a layer of HfO₂, less this stack's.", "check_against_measurements": "This method missed its check: for six elements, differences between mean shifts were 0.32 V off, where 0.25 was allowed and predicting no change gives 0.44. That supports a large change's direction, and not its size. The other quantities are unchecked. No measured shift was compared for Cs.", "limits": "There is no silicon channel, gate metal or fixed charge, and the layer was put at the interface by hand. The potentials have no explicit long-range electrostatics. PET-MAD's energies favour large dipoles more than r²SCAN's do, so it probably exaggerates differences between layers. The slab's free faces can set its gap. The melt's height is fixed by an assumed volume for each oxide, which the added thickness mostly repeats.", "note": "This is one small glass. Its step scatters from glass to glass by 0.6 to 1.2 V, depending on the layer, so only the mean of many is a prediction. A state's shares are as the DFT code divides it among the atoms, and another division would give other shares.", "zero_of_the_shifts": "The blank only adds HfO₂ to HfO₂, which should shift nothing, yet its vacuum step lies 0.26 ± 0.05 V from that of the stack with no layer, for an unknown cause. So the zero of these shifts is unsure by about that much, and those from the blank were mostly more negative than the measured ones.", "threshold_shift_of_all_cells_V": {"mean": -1.752, "standard_error": 0.116, "cells": 122, "mean_from_the_stack_with_no_layer": -1.481}, "r2SCAN": {"vacuum_step_hafnia_less_silica_eV": -0.665, "slab_gap_eV": 3.467, "highest_filled_state_shares": {"Si": 0.0, "O": 0.87, "Hf": 0.06, "Cs": 0.07, "Mg": 0.0}, "lowest_empty_state_shares": {"Si": 0.12, "O": 0.51, "Hf": 0.06, "Cs": 0.3, "Mg": 0.02}, "threshold_shift_V": -0.815, "largest_force_left_eV_per_angstrom": 0.112, "dopants": {"Cs": {"effective_coordination_number": 4.55, "oxygen_bond_angstrom": 3.007, "share_of_its_oxygens_on_Si": 0.52, "share_of_its_oxygens_on_Hf": 0.52}, "Mg": {"effective_coordination_number": 3.91, "oxygen_bond_angstrom": 2.009, "share_of_its_oxygens_on_Si": 0.44, "share_of_its_oxygens_on_Hf": 0.67}}, "Si_O_Si_bridges": 44, "oxygens_on_one_Si": 8, "O_O_bonds": 0}, "structure_from_the_learned_potentials": {"cell_angstrom": [10.5, 10.5, 30.0], "elements": "Si O Si O O O O O O Si O O Si O O O Si O O O Si O O O Si O O O O O Si O Si Si Si Si Si Si O O O O O Si Si O O O Si O O Si O Si Si O O Si O Si O O O O Si O O O O O Si O O Hf O O O O O O O O Hf Hf O Hf O O Hf O O O O O O O O O Hf Hf Hf Hf Hf Hf Hf O Hf O O O O O Hf Hf Hf Hf O O O Hf O O O Hf O O O Hf O O O O O Hf Hf O O O O Hf O Hf O O Cs O Mg Cs Cs O Mg Cs O O O Cs Cs", "tags": "0010100110000100011111110000010100001110001101101101011001100100011011102112212211121121212121122212121112211112112122112222112222121221121212211111111111111", "positions_angstrom": [[4.132, 8.754, 6.014], [2.688, 8.373, 5.312], [7.356, 8.526, 11.379], [7.721, 10.191, 6.375], [7.557, 4.768, 12.448], [3.812, 10.216, 6.621], [1.936, 1.716, 6.132], [3.867, 3.156, 10.217], [3.268, 3.482, 18.711], [5.612, 3.394, 6.725], [0.353, 2.418, 8.222], [10.269, 0.332, 6.728], [8.254, 7.881, 8.549], [9.462, 2.668, 10.393], [8.756, 3.938, 7.984], [3.432, 5.638, 8.432], [9.342, 2.672, 8.815], [2.978, 7.052, 19.088], [2.041, 6.528, 12.334], [6.154, 1.962, 10.54], [3.623, 7.055, 11.9], [6.086, 4.734, 10.42], [10.144, 3.18, 12.643], [1.227, 6.285, 9.852], [0.407, 1.832, 6.683], [3.043, 1.366, 8.401], [9.001, 9.326, 8.532], [4.945, 4.82, 6.302], [0.233, 7.231, 5.633], [0.296, 8.286, 11.256], [9.237, 6.753, 6.072], [3.489, 7.432, 10.285], [8.638, 3.799, 6.357], [2.546, 6.866, 9.057], [3.883, 5.871, 6.877], [1.753, 7.31, 6.159], [0.716, 6.705, 11.326], [5.477, 0.685, 11.422], [1.59, 2.031, 10.824], [9.83, 2.774, 5.856], [2.514, 5.866, 5.982], [5.71, 3.415, 8.33], [10.269, 0.514, 11.901], [10.199, 9.396, 12.325], [7.04, 8.724, 6.156], [5.44, 1.066, 12.949], [8.572, 9.052, 12.346], [8.46, 1.379, 8.337], [5.48, 3.305, 9.905], [6.347, 9.769, 11.075], [4.424, 7.41, 6.902], [9.246, 4.683, 12.827], [5.634, 8.903, 5.351], [6.298, 5.62, 11.763], [0.045, 2.065, 11.455], [9.16, 6.843, 7.695], [8.917, 5.226, 5.644], [3.04, 1.746, 10.01], [7.937, 7.671, 10.094], [3.354, 1.25, 6.833], [6.888, 8.104, 7.677], [10.015, 5.741, 11.826], [7.098, 3.296, 6.06], [4.581, 2.198, 6.321], [8.854, 0.055, 7.487], [0.508, 9.14, 13.683], [3.926, 0.601, 10.767], [1.863, 7.658, 7.779], [4.679, 5.766, 12.232], [3.811, 8.272, 12.873], [4.524, 3.577, 17.555], [8.114, 7.74, 5.409], [9.131, 1.562, 24.634], [6.875, 1.542, 19.422], [8.06, 5.044, 21.047], [6.322, 1.559, 24.684], [9.132, 5.064, 24.632], [7.97, 8.586, 20.968], [1.392, 3.31, 22.872], [3.887, 8.56, 24.635], [5.302, 8.481, 20.601], [0.021, 5.128, 20.701], [1.445, 8.546, 19.606], [10.426, 10.308, 24.261], [8.188, 3.181, 19.046], [4.235, 3.338, 20.54], [3.882, 1.566, 24.63], [5.297, 5.168, 20.375], [7.759, 1.561, 23.161], [5.382, 1.673, 20.83], [3.923, 6.809, 22.675], [1.362, 1.286, 17.167], [9.138, 8.562, 24.635], [2.942, 7.714, 15.689], [0.349, 6.915, 19.008], [3.879, 5.064, 24.636], [6.321, 5.06, 24.685], [3.917, 3.317, 22.675], [3.667, 6.708, 17.162], [5.176, 6.81, 24.261], [6.685, 8.608, 19.139], [2.511, 5.062, 23.159], [9.545, 3.333, 20.532], [9.272, 6.779, 20.516], [4.203, 6.798, 20.678], [6.642, 3.311, 22.872], [10.429, 6.811, 24.256], [0.615, 3.359, 19.057], [7.808, 6.823, 19.018], [8.011, 1.453, 21.053], [2.855, 1.653, 20.862], [9.168, 3.309, 22.678], [1.546, 5.141, 19.219], [1.451, 1.369, 19.042], [7.759, 5.061, 23.161], [4.181, 10.394, 20.522], [9.171, 10.309, 22.677], [1.072, 5.061, 24.682], [2.796, 10.172, 19.106], [9.369, 10.245, 20.553], [1.072, 1.56, 24.688], [6.328, 8.562, 24.686], [6.645, 10.31, 22.869], [5.171, 3.311, 24.259], [5.395, 7.834, 17.787], [4.925, 5.114, 17.138], [6.647, 6.812, 22.874], [5.179, 10.309, 24.259], [1.395, 10.311, 22.873], [3.922, 10.307, 22.678], [0.271, 10.08, 19.009], [9.172, 6.812, 22.675], [2.789, 5.047, 20.943], [2.514, 8.562, 23.161], [2.508, 1.561, 23.162], [5.678, 3.15, 18.711], [4.511, 2.662, 16.283], [1.398, 6.812, 22.867], [8.039, 10.3, 18.921], [10.422, 3.309, 24.261], [10.484, 1.487, 20.613], [7.764, 8.561, 23.162], [1.078, 8.559, 24.684], [2.802, 8.565, 21.12], [0.265, 3.597, 16.121], [0.004, 8.518, 20.986], [6.993, 4.896, 19.364], [7.069, 2.402, 14.703], [9.983, 9.872, 16.314], [9.228, 5.01, 14.355], [2.201, 8.135, 13.96], [3.287, 3.166, 13.515], [6.661, 7.202, 12.064], [2.11, 5.432, 17.319], [5.557, 10.477, 18.98], [7.096, 6.769, 15.255], [3.973, 10.427, 16.24]]}, "structure_after_r2SCAN": {"cell_angstrom": [10.5, 10.5, 30.0], "elements": "Si O Si O O O O O O Si O O Si O O O Si O O O Si O O O Si O O O O O Si O Si Si Si Si Si Si O O O O O Si Si O O O Si O O Si O Si Si O O Si O Si O O O O Si O O O O O Si O O Hf O O O O O O O O Hf Hf O Hf O O Hf O O O O O O O O O Hf Hf Hf Hf Hf Hf Hf O Hf O O O O O Hf Hf Hf Hf O O O Hf O O O Hf O O O Hf O O O O O Hf Hf O O O O Hf O Hf O O Cs O Mg Cs Cs O Mg Cs O O O Cs Cs", "tags": "0010100110000100011111110000010100001110001101101101011001100100011011102112212211121121212121122212121112211112112122112222112222121221121212211111111111111", "positions_angstrom": [[4.132, 8.754, 6.014], [2.688, 8.373, 5.312], [7.361, 8.546, 11.361], [7.721, 10.191, 6.375], [7.575, 4.81, 12.412], [3.812, 10.216, 6.621], [1.936, 1.716, 6.132], [3.868, 3.176, 10.195], [3.292, 3.769, 18.578], [5.612, 3.394, 6.725], [0.353, 2.418, 8.222], [10.269, 0.332, 6.728], [8.254, 7.881, 8.549], [9.457, 2.69, 10.386], [8.756, 3.938, 7.984], [3.432, 5.638, 8.432], [9.342, 2.672, 8.815], [3.011, 7.322, 18.976], [2.056, 6.604, 12.326], [6.156, 1.984, 10.535], [3.633, 7.115, 11.87], [6.073, 4.753, 10.428], [10.165, 3.223, 12.611], [1.236, 6.282, 9.862], [0.407, 1.832, 6.683], [3.043, 1.366, 8.401], [9.001, 9.326, 8.532], [4.945, 4.82, 6.302], [0.233, 7.231, 5.633], [0.3, 8.321, 11.21], [9.237, 6.753, 6.072], [3.493, 7.466, 10.251], [8.638, 3.799, 6.357], [2.546, 6.866, 9.057], [3.883, 5.871, 6.877], [1.753, 7.31, 6.159], [0.727, 6.744, 11.326], [5.505, 0.69, 11.413], [1.597, 2.054, 10.802], [9.83, 2.774, 5.856], [2.514, 5.866, 5.982], [5.71, 3.415, 8.33], [10.266, 0.549, 11.856], [10.202, 9.436, 12.275], [7.04, 8.724, 6.156], [5.538, 1.048, 12.944], [8.581, 9.09, 12.305], [8.46, 1.379, 8.337], [5.482, 3.325, 9.905], [6.356, 9.781, 11.022], [4.424, 7.41, 6.902], [9.247, 4.706, 12.824], [5.634, 8.903, 5.351], [6.303, 5.662, 11.758], [0.055, 2.1, 11.436], [9.16, 6.843, 7.695], [8.917, 5.226, 5.644], [3.049, 1.761, 10.004], [7.936, 7.664, 10.089], [3.354, 1.25, 6.833], [6.888, 8.104, 7.677], [10.033, 5.796, 11.87], [7.098, 3.296, 6.06], [4.581, 2.198, 6.321], [8.854, 0.055, 7.487], [0.512, 9.199, 13.63], [3.938, 0.641, 10.792], [1.863, 7.658, 7.779], [4.68, 5.827, 12.204], [3.835, 8.369, 12.787], [4.54, 3.843, 17.421], [8.114, 7.74, 5.409], [9.168, 1.829, 24.507], [6.897, 1.81, 19.313], [8.1, 5.316, 20.914], [6.36, 1.826, 24.558], [9.169, 5.331, 24.505], [8.006, 8.859, 20.831], [1.43, 3.578, 22.746], [3.925, 8.827, 24.508], [5.341, 8.732, 20.484], [0.062, 5.391, 20.581], [1.471, 8.806, 19.493], [10.464, 10.576, 24.134], [8.198, 3.448, 18.937], [4.256, 3.602, 20.416], [3.92, 1.834, 24.503], [5.326, 5.426, 20.241], [7.797, 1.828, 23.034], [5.412, 1.949, 20.713], [3.961, 7.077, 22.549], [1.409, 1.498, 17.052], [9.175, 8.829, 24.508], [2.963, 8.014, 15.636], [0.369, 7.181, 18.89], [3.917, 5.331, 24.509], [6.358, 5.327, 24.559], [3.954, 3.584, 22.548], [3.711, 6.98, 17.064], [5.214, 7.078, 24.134], [6.72, 8.884, 19.039], [2.548, 5.329, 23.032], [9.577, 3.602, 20.4], [9.313, 7.042, 20.387], [4.234, 7.056, 20.558], [6.68, 3.578, 22.745], [10.466, 7.078, 24.13], [0.628, 3.621, 18.902], [7.845, 7.09, 18.888], [8.044, 1.715, 20.928], [2.88, 1.924, 20.717], [9.206, 3.577, 22.551], [1.567, 5.396, 19.093], [1.468, 1.62, 18.927], [7.796, 5.328, 23.034], [4.203, 10.65, 20.401], [9.208, 10.576, 22.55], [1.11, 5.328, 24.556], [2.822, 10.432, 18.99], [9.397, 10.515, 20.428], [1.109, 1.827, 24.562], [6.366, 8.829, 24.56], [6.683, 10.577, 22.742], [5.209, 3.578, 24.132], [5.438, 8.09, 17.692], [4.963, 5.371, 17.002], [6.684, 7.079, 22.748], [5.216, 10.576, 24.132], [1.433, 10.578, 22.746], [3.959, 10.575, 22.551], [0.29, 10.339, 18.891], [9.209, 7.079, 22.548], [2.82, 5.307, 20.818], [2.552, 8.829, 23.034], [2.546, 1.828, 23.035], [5.693, 3.389, 18.553], [4.47, 2.935, 16.14], [1.436, 7.08, 22.74], [8.064, 10.584, 18.785], [10.46, 3.577, 24.134], [10.515, 1.756, 20.495], [7.801, 8.828, 23.035], [1.116, 8.826, 24.557], [2.84, 8.833, 20.994], [0.799, 3.815, 15.777], [0.041, 8.787, 20.872], [7.026, 5.169, 19.246], [7.128, 2.503, 14.718], [10.006, 10.14, 16.207], [9.204, 4.964, 14.365], [2.244, 8.292, 13.895], [3.482, 3.174, 13.344], [6.673, 7.237, 12.068], [2.142, 5.736, 17.206], [5.58, 10.737, 18.874], [7.327, 6.855, 15.448], [4.068, 10.658, 16.153]]}, "run_times": ["melt and quench of 2 cells with the learned potential PET-MAD, 64 runs (157 atoms): 2,923 to 5,324 s each on 4 vCPUs (AMD EPYC, Intel Xeon).", "r²SCAN relaxation, 126 runs (157 atoms): 111 to 1,093 s each on 16 vCPUs (AMD EPYC, Intel Xeon).", "HSE06 single point, 4 runs (157 atoms): 379 to 848 s each on 16 vCPUs (AMD EPYC, Intel Xeon)."]}